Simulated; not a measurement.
{"property": "binding of a point defect to a dislocation", "host": "AlAs", "host_structure": "zinc-blende", "dislocation": "perfect 60° dislocation", "burgers_vector": "1/2⟨110⟩, 4.02 Å long", "line": "⟨110⟩", "glide_plane": "{111}", "core": "As core", "form": "glide set, with a 5/7 ring and a single period (rings as seen along the line)", "defect": "As in place of Al", "series": ["Substitutes for Al, and its vacancy, at the perfect 60° dislocation (As core) in AlAs, by defect", "As in place of Al at the dislocations of AlAs, by dislocation"], "definition": "The defect's energy in the perfect crystal less that at its best place found at the core, each over the same cell without it, so that a positive value means attraction. The defect is defined by the atoms added and removed, and may take any shape. The main value has the Fermi level at the middle of each method's own gap, and on each side the charge that HSE06 makes stable there, among those found. The cores' own bands keep their filling.", "cell": "A periodic cell of 576 atoms, 16.1 Å long along the line, has two straight dislocations of opposite sign. Each lies 20 Å from the nearest other, and the cell was strained to cancel its mean stress, except along the line. They were begun undissociated, and the cell is too small for widely split partials. The two cores are chemically unlike, and can carry opposite charges, which shifts each one's electrostatic potential. One dislocation takes the defect.", "method": "Plane-wave PAW DFT in our DFT code, at 0 K, with no vibrations or spin–orbit coupling. Every run has a cutoff of 330 eV (the middle of its fade, and below the program's default for many elements), with our DFT code's larger frozen core for As, and Gaussian smearing of 0.01 eV. r²SCAN relaxed the structures, at its own lattice. The values in HSE06 and a dielectric-dependent r²SCAN hybrid (12.1% exact exchange, which is 1/ε∞ in r²SCAN) are single points on those. Each supercell's energy follows our DFT code's search for lower electronic states, magnetic ones included. The reference is a perfect supercell of 576 atoms with the same length along the line. Forces are under 0.02 eV/Å, at the k-point (¼, ¼, ¼). Charged cells have Kumagai and Oba's correction, with r²SCAN's static permittivity (a mean of 10.3), and the two cells are aligned by the potential at the atoms farthest from the cores. A charge counts only where our own test finds its carriers bound to the defect, and not spread through the cell or along a core. A carrier that only a hybrid's own relaxation would trap is missed.", "search": "At the core the learned potential PET-MAD made 55 relaxations, from unlike sites and from random leaps. At each charge of the main search another learned potential relaxed 35 starts. DFT relaxed 32 structures: the lowest of those and some sites picked for their strain or bonding, and at other charges its own lowest and some with a bond opened, and some in or beside the form in which the clean core traps a pair of carriers. The perfect crystal was searched likewise, with 17 in DFT.", "known_errors": "This kind of calculation missed its small check against measurements. In Si, r²SCAN binds neutral O 44% and neutral B 90% more strongly than measured, and neutral Au 53% more weakly, though measurements average over sites. A weaker check of sites, mostly against images of nitride alloys, passed with 9 of 10: in eight cases in GaN, AlN and diamond (four from one experiment) r²SCAN puts the solute on the observed side of the core, as its size alone would, and in GaN it picks the dislocation that gathers more Al, but not the one that gathers more Mg. Binding energies in other hosts, and the charge levels, are unchecked. In 15 repeats, a cell with 1.8 times the atoms changed r²SCAN's binding by 0.025 eV (3%) on average, and by up to 0.08 eV (20%) for a charged dopant in GaAs. In 5, a longer line changed it by 0.016 eV (1%) on average. In 29 random cases, two searches from different seeds, one twice as wide and neither with exchanges of atoms, gave main values within 0.05 eV in 25. For a vacancy and an interstitial in SiC they differed by 0.6 and 0.7 eV (19 and 66%). In 6 cases the energy at some charge differed by over 0.1 eV, so the other charges and the levels are less sure. On 67 bindings in 14 semiconductors, r²SCAN in VASP differed by 0.024 eV (2%) on average, and at most by 0.18 eV (43%), for Cu in InP. That leaves out five in which VASP ended in another spin state, and those in which it gave no value. In 58 tests of r²SCAN, PBEsol and RPBE on small cells, these settings gave forces within 0.5% of those at 600 eV with the default cores.", "doubts": ["A charged defect's binding here includes the electrostatic potential of a charged line, which depends on the distance to the other core, and in a real crystal on its screening."], "charge": {"at_the_core": 2, "in_the_perfect_crystal": 1}, "binding_energy_eV": {"r²SCAN": 1.07, "HSE06": 1.25, "dielectric-dependent r²SCAN hybrid": 1.16}, "agreement": "All find attraction. They span 0.18 eV, or 16% of their mean size.", "by_charge": {"+2": {"r²SCAN at the core": "4 As at 2.44–2.82 Å, 0.0 μB", "r²SCAN in the perfect crystal": "4 As at 2.49 Å, 0.0 μB", "binding_eV": {"r²SCAN": 1.59, "HSE06": 1.6}}, "+1": {"r²SCAN at the core": "4 As at 2.45–2.71 Å, 1.0 μB", "r²SCAN in the perfect crystal": "4 As at 2.55–2.56 Å, 1.0 μB", "binding_eV": {"r²SCAN": 0.75}}, "0": {"r²SCAN at the core": "4 As at 2.47–2.77 Å, 0.0 μB", "r²SCAN in the perfect crystal": "4 As at 2.61 Å, 0.0 μB", "binding_eV": {"r²SCAN": 0.84, "HSE06": 0.87}}, "−1": {"r²SCAN at the core": "not calculated", "r²SCAN in the perfect crystal": "3 As at 2.53–2.54 Å, 1.0 μB, and metastable, as freeing carriers to a band gains 0.19 eV"}, "−2": {"r²SCAN at the core": "changes the other dislocation's bonds, probably by passing carriers to it", "r²SCAN in the perfect crystal": "4 As at 2.57–3.19 Å, 0.0 μB, and metastable, as freeing carriers to a band gains 0.37 eV"}}, "charge_levels": {"about": "Transitions between the charges that count, in eV above the perfect crystal's valence edge, so with no shallow, hydrogen-like ones. HSE06 has only the charges that r²SCAN makes stable, or nearly so, in or near its gap, at the core or in the crystal. The core's are given only within the window in which the clean core stays neutral, as judged by the clean array's bands and by opening or forming a bond to trap two carriers, with like trials of one. Here it's narrowed by a deeper trap, which separate runs found by relaxing a guest's charged form without the guest.", "r²SCAN": {"crystal's_gap": 1.81, "in_the_perfect_crystal": {"+2/+1": 0.39, "+1/0": 0.87}, "window": [0.59, 1.35], "at_the_core": {"+2/0": 1.0}, "binding_eV_with_the_Fermi_level_at_the_window's_ends": [1.39, 0.84]}, "HSE06": {"crystal's_gap": 2.09, "in_the_perfect_crystal": {"+2/+1": 0.69, "+1/0": 1.13}, "window": [0.83, 1.65], "at_the_core": {"+2/0": 1.28}, "binding_eV_with_the_Fermi_level_at_the_window's_ends": [1.46, 0.87]}}, "by_place": {"about": "r²SCAN's binding at each unlike place that it relaxed, with the charge 0 there and in the perfect crystal.", "columns": ["x from the core's middle (Å)", "y", "the clean site's volume (% over the crystal's)", "nearest atoms", "binding (eV)"], "rows": [[3.0, 0.9, 0.1, "4 As at 2.47–2.77 Å", 0.84], [4.8, -2.4, -2.2, "4 As at 2.45–2.75 Å", 0.79], [-2.5, 0.9, -3.4, "4 As at 2.50–2.71 Å", 0.78], [1.0, 3.9, 9.2, "4 As at 2.54–2.95 Å", 0.68], [1.4, -2.4, -6.2, "4 As at 2.45–2.68 Å", 0.24], [-8.4, 10.8, 0.1, "4 As at 2.59–2.63 Å", 0.03, "between the dislocations"]]}, "structures_in_r²SCAN": {"about": "Of the main states. Atoms are given in Å from the guest, with z along the line, and at the core y normal to {111}. The crystal's nearest neighbours are 2.46 Å apart. A Löwdin charge depends on its basis, and suits only a comparison of the two places.", "clean_core": {"period_ang": 4.02, "in_8.03_ang_of_line": {"rings_of_3_4_5_or_7_atoms": {"5": 2, "7": 6}, "atoms_without_their_four_usual_neighbours": {"As bonded to 2 Al and 1 As": 2, "As bonded to 3 Al and 1 As": 2}}, "shortest_and_longest_bonds_ang": {"Al–As": [2.38, 2.6], "As–As": [2.46, 2.46]}, "least_and_greatest_bond_angle_deg": [81, 135]}, "at_the_core": {"ang_from_the_core's_middle": 2.8, "side": "the extra half-plane's (compressed)", "clean_site's_Voronoi_volume_percent_over_the_crystal's": -6.2, "clean_site's_neighbours": {"As": 4}, "electron's_potential_energy_at_the_clean_site_over_the_far_atoms'_eV": 0.54, "nearest_atoms": "4 As at 2.44–2.82 Å", "ang_off_its_site": 0.13, "host_atoms_that_moved_over_0.3_bonds": 1, "Lowdin_charge_e": 0.18, "moment_added_to_the_cell_muB": 0.0, "charge_correction_eV": 0.27, "atoms": ["As 0.00 0.00 0.00", "As -2.20 -1.02 0.25", "As 1.04 -1.04 2.00", "As 1.05 -1.04 -2.02", "As -0.61 2.00 -1.90", "Al 3.18 0.01 1.63", "Al 1.37 3.28 -0.99", "As 2.60 2.41 1.09", "Al -3.31 -0.14 -1.70", "Al 3.22 0.02 -2.36", "As -2.94 2.28 -1.44", "Al -3.23 -0.14 2.35", "Al -0.10 -0.11 4.00", "Al -0.10 -0.25 -4.04", "Al -2.22 -3.46 0.17", "Al 1.15 -3.46 2.00", "Al 1.16 -3.47 -2.00", "As -2.63 2.22 2.60"]}, "in_the_perfect_crystal": {"nearest_atoms": "4 As at 2.55–2.56 Å", "ang_off_its_site": 0.0, "host_atoms_that_moved_over_0.3_bonds": 0, "Lowdin_charge_e": 0.25, "moment_added_to_the_cell_muB": 1.0, "guest's_Hirshfeld_moment_muB": 0.07, "charge_correction_eV": 0.07, "atoms": ["As 0.00 0.00 0.00", "As 0.00 2.55 0.00", "As -2.41 -0.85 0.00", "As 1.21 -0.85 2.09", "As 1.21 -0.85 -2.09", "Al -0.03 0.02 4.05", "Al -0.03 0.02 -4.05", "Al 1.16 -3.33 2.00", "Al -1.18 3.29 2.05", "Al -1.18 3.29 -2.05", "Al -2.32 -3.33 0.00", "Al 1.16 -3.33 -2.00", "Al 2.37 3.29 0.00", "Al -3.50 0.02 -2.05", "Al -3.50 0.02 2.05", "Al 3.53 0.02 2.00", "Al 3.53 0.02 -2.01"]}}, "run_times": ["r²SCAN relaxation of the host alone in the dipole's cell, with a search for lower electronic states, in our DFT code (576 atoms): 31 s on one H100.", "a search of a defect's sites and shapes, with the learned potential PET-MAD, 2 runs (576 atoms): 250 to 314 s each on 16 vCPUs (AMD EPYC).", "r²SCAN relaxation of the defect in the dipole's cell, with a search for lower electronic states, in our DFT code, 32 runs (576 atoms): 28 to 169 s each on one H100.", "relaxations with a learned potential, and not DFT, 9 runs (576 atoms): 2 to 10 s each on one shared H100.", "r²SCAN relaxation of the host after the guest has left, in the dipole's cell, with a search for lower electronic states, in our DFT code, 3 runs (576 atoms): 35 to 46 s each on one H100.", "HSE06 single point of the defect in the dipole's cell, with a search for lower electronic states, in our DFT code, 3 runs (576 atoms): 49 to 56 s each on one H100.", "HSE06 single point of the host alone in the dipole's cell, with a search for lower electronic states, in our DFT code (576 atoms): 49 s on one H100.", "r²SCAN relaxation of carriers that the clean core traps, in the dipole's cell, with a search for lower electronic states, in our DFT code, 8 runs (576 atoms): 31 to 216 s each on one H100.", "HSE06 single point of carriers that the clean core traps, in the dipole's cell, with a search for lower electronic states, in our DFT code, 2 runs (576 atoms): 49 to 68 s each on one H100.", "dielectric-dependent r²SCAN hybrid single point of the defect in the dipole's cell, with a search for lower electronic states, in our DFT code (576 atoms): 67 s on one H100.", "dielectric-dependent r²SCAN hybrid single point of the host alone in the dipole's cell, with a search for lower electronic states, in our DFT code (576 atoms): 70 s on one H100.", "r²SCAN relaxation of the host alone in the perfect supercell, with a search for lower electronic states, in our DFT code (576 atoms): 24 s on one H100.", "r²SCAN relaxation of the defect in the perfect supercell, with a search for lower electronic states, in our DFT code, 17 runs (576 atoms): 26 to 76 s each on one H100.", "HSE06 single point of the defect in the perfect supercell, with a search for lower electronic states, in our DFT code, 5 runs (576 atoms): 47 to 53 s each on one H100.", "HSE06 single point of the host alone in the perfect supercell, with a search for lower electronic states, in our DFT code (576 atoms): 50 s on one H100.", "dielectric-dependent r²SCAN hybrid single point of the defect in the perfect supercell, with a search for lower electronic states, in our DFT code (576 atoms): 73 s on one H100.", "dielectric-dependent r²SCAN hybrid single point of the host alone in the perfect supercell, with a search for lower electronic states, in our DFT code (576 atoms): 72 s on one H100."]}